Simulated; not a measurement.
{"formula": "TbNi4B", "space_group": "P6/mmm", "property": "orbital make-up of the electronic states", "method": {"name": "r²SCAN, with Löwdin's projections of the states", "program": "our DFT code", "known_error": "In our tests on 61 crystals, our DFT code and VASP agreed within 0.05 eV on a centre and 1 point on a share nine times in ten, but another choice of orbitals often changes a share by 10 to 60% of itself, and typically moves a centre by 0.1 eV, or by 0.3 for an early metal's d and 0.7 for a metal's p."}, "notes": ["Our DFT code projects the states on free atoms' orbitals, made orthogonal by Löwdin's method, and our own script averages over energy, so counts and shares are approximate.", "A shell's centre is the mean energy of the middle 80% of its filled states, over all its element's atoms, and its marks are the means around their 10% and 90% points. Its count includes its share of the bonds, so a formally empty shell has one too.", "Energies are from the Fermi level, and states are counted down to −12 eV, or −17 for Tb 5d and B 2p. A shell may have gaps between its marks, so its centre is a mean and needn't be a level. Weight in a distant band can pull a mark far out, and the centre too.", "Densities of states are of both spins, and are converged to about 5%, except beside narrow peaks and in dips. Those at the Fermi level are averaged over about 0.1 eV, so beside a steep edge they take in its tail.", "The rest of the states lies in shells that aren't named, such as most elements' outer s, or in no orbital, as between the atoms. Most metals' empty p shells aren't projected on, so their neighbours' counts and shares take in part of that weight.", "The d shell of Tb is wide enough to take in part of the neighbours' states, so its weight in the filled states and at the Fermi level can be too high.", "The remaining notes are on the crystal's structure and ground state.", "Tb is calculated as trivalent, with its 4f electrons held in the core, so their moment and levels are left out. Its PAW file is pslibrary's, regenerated with an added f projector that was set by agreement with VASP."], "structure": {"cell": {"a": 4.944, "c": 6.884}, "sites": [["Tb", "1a", 0, 0, 0], ["Tb", "1b", 0, 0, 0.5], ["Ni", "2c", "1/3", "2/3", 0], ["Ni", "6i", 0.5, 0, 0.2918], ["B", "2d", "1/3", "2/3", 0.5]], "relaxed_in": "r²SCAN", "starting_structure": "a calculated one from the Materials Project"}, "values": {"filled_shells": {"Tb 5d": {"electrons_per_atom": 2.3, "centre_eV": -3.04, "lower_mark_eV": -6.6, "upper_mark_eV": -0.9}, "Ni 3d": {"electrons_per_atom": 8.8, "centre_eV": -2.16, "lower_mark_eV": -4.0, "upper_mark_eV": -0.7}, "B 2p": {"electrons_per_atom": 2.7, "centre_eV": -4.52, "lower_mark_eV": -6.7, "upper_mark_eV": -1.5}}, "states_at_the_fermi_level_per_eV_per_atom": 0.37, "mean_states_per_eV_per_atom_in_ranges_from_the_fermi_level": {"−1.5 to 0 eV": 1.32, "−0.3 to 0 eV": 0.39, "0 to 0.3 eV": 0.44, "0 to 1.5 eV": 0.53}, "shares_at_the_fermi_level_percent": {"Ni 3d": 62, "Tb 5d": 13, "B 2p": 10, "the rest": 16}, "states_at_the_fermi_level_per_eV_per_atom_of_its_element": {"Tb 5d": 0.28, "Ni 3d": 0.34, "B 2p": 0.22}}, "ground_state": {"method": "r²SCAN", "program": "our DFT code", "energy_above_hull_meV_per_atom": 0, "magnetic_order_without_4f_moments": "none"}, "notes_on_the_results": {"notes": ["Within 1.5 eV of the Fermi level the density of states, per eV and atom and averaged over about 0.1 eV, is highest (2.22) at the lower end of that range. Within 1.5 eV of the Fermi level it is lowest (0.36) at +0.80 eV."]}, "run_times": {"this_property": ["Our DFT code, r²SCAN single point with density of states (12 atoms, 320 k-points, 2,250-point k-mesh for the density of states): 20 s on 16 vCPUs (AMD EPYC)."]}}